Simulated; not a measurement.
{"material": "amorphous SiO₂/largely crystalline HfO₂ with an oxide layer of 75% Nb and 25% Dy", "family": "dipole layers between amorphous silica and largely crystalline hafnia", "design": {"dopant": "Dy", "codopant": "Nb", "share": 75}, "added_cations_1e14_per_cm2": {"Dy": 1.81, "Nb": 5.44}, "method": "Learned potentials made this structure. NEP89 quenched the two films, and PET-MAD relaxed them, and then, with every mass set to 25 u, melted the middle of the stack at 5000 K, held it at 3200 K for 4.5 ps, cooled it to 1400 K in 9 ps and then to 100 K, and relaxed it. r²SCAN in our DFT code at 500 eV (PAW, Γ point, dipole correction) then relaxed it for up to 12 steps, towards 0.12 eV/Å. Atoms tagged 0 stayed where the potentials put them, and those tagged 2 moved as one body. The undoped stacks' and crystalline oxides' values were calculated beforehand in our DFT code, with the same PAW files. A threshold shift is the vacuum step of a blank, which is the same stack with a layer of HfO₂, less this stack's. The learned potential is poor for open 4f shells, so it melted Y in place of Dy, and only the DFT relaxation tells the two apart. There Dy is trivalent, with its 4f electrons held in the core, so their levels are left out of the gap.", "check_against_measurements": "This method missed its check: for six elements, differences between mean shifts were 0.32 V off, where 0.25 was allowed and predicting no change gives 0.44. That supports a large change's direction, and not its size. The other quantities are unchecked. Measured with Dy alone, in other stacks: about −0.25 V from a 1 nm cap, of which an unknown share reached the interface (Van Elshocht et al., Journal of Vacuum Science and Technology B 27, 209, 2009). No measured shift was compared for Nb.", "limits": "There is no silicon channel, gate metal or fixed charge, and the layer was put at the interface by hand. The potentials have no explicit long-range electrostatics. PET-MAD's energies favour large dipoles more than r²SCAN's do, so it probably exaggerates differences between layers. The slab's free faces can set its gap. The melt's height is fixed by an assumed volume for each oxide, which the added thickness mostly repeats.", "note": "This is one small glass. Its step scatters from glass to glass by 0.6 to 1.2 V, depending on the layer, so only the mean of many is a prediction. A state's shares are as our DFT code divides it among the atoms, and another division would give other shares.", "caution": "Some of these results are doubtful; see the notes after them.", "zero_of_the_shifts": "The blank only adds HfO₂ to HfO₂, which should shift nothing, yet its vacuum step lies 0.26 ± 0.05 V from that of the stack with no layer, for an unknown cause. So the zero of these shifts is unsure by about that much, and those from the blank were mostly more negative than the measured ones. This layer's mean shift is negative from the blank and positive from the stack with no layer, so the calculation doesn't show which way it moves a threshold.", "threshold_shift_of_all_cells_V": {"mean": -0.151, "standard_error": 0.07, "cells": 128, "mean_from_the_stack_with_no_layer": 0.113}, "r2SCAN": {"vacuum_step_hafnia_less_silica_eV": -1.619, "slab_gap_eV": 3.268, "highest_filled_state_shares": {"O": 0.96, "Si": 0.01, "Hf": 0.03, "Nb": 0.0, "Dy": 0.0}, "lowest_empty_state_shares": {"O": 0.31, "Si": 0.01, "Hf": 0.05, "Nb": 0.62, "Dy": 0.0}, "threshold_shift_V": 0.191, "largest_force_left_eV_per_angstrom": 0.433, "dopants": {"Dy": {"effective_coordination_number": 5.84, "oxygen_bond_angstrom": 2.314, "share_of_its_oxygens_on_Si": 0.54, "share_of_its_oxygens_on_Hf": 0.38}, "Nb": {"effective_coordination_number": 4.34, "oxygen_bond_angstrom": 1.912, "share_of_its_oxygens_on_Si": 0.37, "share_of_its_oxygens_on_Hf": 0.48}}, "Si_O_Si_bridges": 39, "oxygens_on_one_Si": 18, "O_O_bonds": 0}, "structure_from_the_learned_potentials": {"cell_angstrom": [10.5, 10.5, 30.0], "elements": "O Si Si Si O O O Si O O O Si Si O Si O Si Si Si O Si O O Si O O O Si Si O O O O O Si O O Si O O Si O O O O Si O O Si O O O O Si O Si O O O Si Si O O Si O O O O O O O O O O O O O O O Hf O O O Hf O O O Hf O O Hf O Hf O O O O Hf O O O Hf O O Hf O O Hf Hf Hf O O O Hf O Hf O O O O O Hf Hf Hf Hf O O O Hf Hf O O Hf O O O Hf Hf Hf O Hf O O O O O Nb Nb O O Nb O Dy O Nb O O O O O Dy O O Nb O Nb O O O O", "tags": "00111100000110111001000110100110001110100111110011010100111110001101111012212111111212121221211121122221122121122121221212122111122212221121222111111111111111111111111111", "positions_angstrom": [[3.377, 3.662, 6.101], [4.443, 4.417, 7.085], [7.045, 6.396, 9.296], [3.86, 2.31, 11.648], [10.092, 5.705, 11.708], [7.131, 6.74, 18.539], [4.053, 10.207, 8.55], [3.452, 9.07, 7.547], [10.32, 10.194, 5.915], [0.429, 7.787, 7.198], [9.6, 4.135, 7.413], [3.481, 9.122, 12.467], [4.687, 0.037, 9.995], [0.727, 4.237, 5.458], [3.29, 5.999, 12.41], [3.895, 1.376, 10.358], [10.352, 9.343, 16.626], [1.226, 7.245, 8.547], [0.24, 4.218, 8.531], [1.827, 5.726, 12.987], [5.361, 7.169, 7.03], [0.87, 9.965, 8.37], [9.397, 2.346, 5.424], [9.701, 7.137, 11.002], [1.048, 1.213, 10.0], [4.699, 8.564, 6.643], [8.964, 0.457, 9.845], [9.644, 3.925, 5.826], [10.428, 0.563, 9.045], [1.939, 9.682, 12.615], [9.434, 8.082, 12.297], [4.219, 6.012, 6.963], [7.773, 5.666, 8.057], [6.551, 6.678, 6.038], [9.075, 1.696, 12.992], [3.444, 5.692, 10.775], [0.153, 3.664, 10.032], [0.819, 9.331, 6.87], [4.407, 9.734, 13.616], [2.749, 7.837, 8.385], [1.814, 3.294, 6.304], [8.232, 6.967, 10.219], [9.901, 0.775, 14.008], [1.55, 3.772, 20.719], [0.218, 3.844, 13.737], [7.268, 6.47, 16.836], [6.019, 4.172, 6.693], [0.948, 5.666, 8.643], [7.637, 1.128, 10.62], [7.385, 2.692, 10.775], [9.992, 1.498, 7.792], [3.464, 6.916, 18.592], [1.41, 1.772, 5.894], [4.529, 4.732, 10.029], [2.364, 9.515, 6.419], [7.235, 5.285, 6.548], [3.532, 7.546, 12.603], [4.731, 3.616, 11.175], [0.36, 7.675, 9.942], [0.845, 2.494, 10.947], [0.27, 5.347, 13.17], [4.112, 3.984, 8.61], [5.928, 7.349, 8.558], [10.37, 1.303, 6.21], [6.049, 5.389, 10.145], [10.119, 2.085, 11.869], [1.483, 3.366, 7.902], [6.31, 0.254, 10.13], [4.207, 9.406, 11.036], [9.853, 6.01, 14.385], [2.272, 2.771, 11.732], [8.346, 4.826, 5.431], [4.784, 1.244, 17.642], [3.374, 5.264, 22.758], [10.373, 0.013, 22.755], [8.757, 1.189, 20.937], [6.872, 7.792, 22.568], [8.65, 3.782, 20.782], [9.643, 3.37, 18.573], [3.179, 7.78, 20.38], [7.368, 1.781, 18.411], [1.228, 8.828, 20.134], [9.09, 9.955, 17.415], [10.374, 3.79, 24.144], [8.294, 2.995, 13.607], [8.622, 2.497, 24.515], [5.681, 6.195, 16.61], [1.623, 1.127, 23.038], [0.915, 8.269, 17.34], [5.122, 7.749, 24.524], [3.374, 3.789, 24.141], [6.456, 9.448, 19.271], [5.125, 1.126, 23.038], [1.412, 1.158, 21.03], [1.711, 6.503, 20.982], [4.252, 9.015, 17.135], [3.372, 2.538, 22.555], [9.346, 1.544, 17.415], [5.122, 1.771, 20.739], [1.627, 4.937, 24.575], [3.373, 0.011, 22.752], [8.623, 6.382, 23.055], [1.622, 2.496, 24.509], [8.999, 8.843, 20.341], [9.373, 3.975, 15.244], [8.624, 10.193, 24.572], [10.374, 5.266, 22.762], [7.109, 7.896, 20.364], [10.372, 9.046, 24.151], [6.047, 0.236, 13.641], [7.188, 9.048, 13.733], [5.123, 2.495, 24.51], [10.366, 2.542, 22.557], [8.574, 4.987, 19.074], [5.124, 4.936, 24.574], [10.422, 7.245, 20.373], [10.364, 7.793, 22.569], [8.621, 7.75, 24.53], [3.137, 3.6, 15.317], [6.872, 2.54, 22.555], [2.294, 8.867, 15.179], [8.623, 1.13, 23.04], [10.39, 2.76, 20.403], [5.126, 6.378, 23.052], [6.875, 3.789, 24.143], [8.502, 6.419, 20.878], [5.202, 6.979, 20.657], [0.72, 0.264, 16.435], [6.213, 2.444, 16.679], [3.373, 9.045, 24.147], [6.875, 5.265, 22.76], [1.624, 10.192, 24.569], [10.427, 10.311, 20.451], [5.122, 10.192, 24.57], [1.621, 7.75, 24.522], [8.625, 4.938, 24.576], [7.023, 2.472, 20.32], [5.073, 5.487, 18.64], [6.874, 9.044, 24.15], [0.032, 1.125, 19.017], [1.624, 6.379, 23.052], [6.874, 0.012, 22.755], [3.371, 7.79, 22.567], [10.148, 6.152, 18.837], [4.9, 1.83, 12.795], [3.696, 9.679, 19.825], [4.426, 4.815, 15.349], [4.893, 10.116, 18.501], [4.424, 5.229, 13.325], [7.845, 0.756, 12.3], [8.344, 7.619, 13.911], [3.126, 6.304, 15.867], [6.558, 4.038, 12.581], [7.919, 7.529, 15.871], [1.077, 10.277, 14.24], [0.153, 2.887, 16.298], [8.158, 2.55, 16.126], [2.672, 2.221, 18.749], [6.099, 0.968, 15.382], [10.143, 8.895, 15.068], [2.157, 2.07, 16.552], [7.393, 6.186, 13.284], [4.821, 3.981, 17.267], [2.707, 7.913, 16.654], [6.586, 4.263, 19.369], [3.162, 2.845, 20.362], [8.206, 5.118, 16.874], [2.217, 1.101, 14.56], [5.997, 3.813, 14.932], [4.031, 4.403, 19.96]]}, "structure_after_r2SCAN": {"cell_angstrom": [10.5, 10.5, 30.0], "elements": "O Si Si Si O O O Si O O O Si Si O Si O Si Si Si O Si O O Si O O O Si Si O O O O O Si O O Si O O Si O O O O Si O O Si O O O O Si O Si O O O Si Si O O Si O O O O O O O O O O O O O O O Hf O O O Hf O O O Hf O O Hf O Hf O O O O Hf O O O Hf O O Hf O O Hf Hf Hf O O O Hf O Hf O O O O O Hf Hf Hf Hf O O O Hf Hf O O Hf O O O Hf Hf Hf O Hf O O O O O Nb Nb O O Nb O Dy O Nb O O O O O Dy O O Nb O Nb O O O O", "tags": "00111100000110111001000110100110001110100111110011010100111110001101111012212111111212121221211121122221122121122121221212122111122212221121222111111111111111111111111111", "positions_angstrom": [[3.377, 3.662, 6.101], [4.443, 4.417, 7.085], [7.053, 6.414, 9.287], [3.849, 2.303, 11.593], [10.06, 5.749, 11.576], [6.949, 6.355, 18.231], [4.053, 10.207, 8.55], [3.452, 9.07, 7.547], [10.32, 10.194, 5.915], [0.429, 7.787, 7.198], [9.6, 4.135, 7.413], [3.49, 9.044, 12.417], [4.689, 0.027, 9.979], [0.727, 4.237, 5.458], [3.327, 6.004, 12.29], [3.836, 1.321, 10.348], [10.452, 8.992, 16.456], [1.226, 7.245, 8.547], [0.24, 4.218, 8.531], [1.817, 5.864, 12.792], [5.361, 7.169, 7.03], [0.87, 9.965, 8.37], [9.397, 2.346, 5.424], [9.692, 7.205, 10.94], [1.061, 1.225, 9.968], [4.699, 8.564, 6.643], [8.968, 0.403, 9.81], [9.644, 3.925, 5.826], [10.428, 0.563, 9.045], [1.885, 9.399, 12.386], [9.465, 8.127, 12.26], [4.219, 6.012, 6.963], [7.773, 5.666, 8.057], [6.551, 6.678, 6.038], [9.035, 1.566, 12.941], [3.467, 5.715, 10.664], [0.118, 3.627, 10.04], [0.819, 9.331, 6.87], [4.261, 9.781, 13.612], [2.749, 7.837, 8.385], [1.814, 3.294, 6.304], [8.221, 7.064, 10.172], [9.663, 0.598, 14.054], [1.457, 3.318, 20.195], [0.272, 3.866, 13.481], [7.1, 6.238, 16.525], [6.019, 4.172, 6.693], [0.948, 5.666, 8.643], [7.639, 1.111, 10.523], [7.434, 2.676, 10.673], [9.992, 1.498, 7.792], [3.337, 6.478, 18.168], [1.41, 1.772, 5.894], [4.563, 4.73, 9.993], [2.364, 9.515, 6.419], [7.235, 5.285, 6.548], [3.764, 7.489, 12.594], [4.752, 3.56, 11.07], [0.361, 7.725, 9.904], [0.839, 2.47, 10.958], [0.285, 5.392, 13.004], [4.112, 3.984, 8.61], [5.928, 7.349, 8.558], [10.37, 1.303, 6.21], [6.086, 5.372, 10.13], [10.222, 1.843, 11.92], [1.483, 3.366, 7.902], [6.304, 0.277, 10.028], [4.323, 9.382, 11.048], [9.864, 5.975, 14.252], [2.282, 2.805, 11.682], [8.346, 4.826, 5.431], [4.812, 0.979, 17.2], [3.194, 4.67, 22.287], [10.193, -0.582, 22.284], [8.62, 0.702, 20.426], [6.693, 7.197, 22.097], [8.402, 3.312, 20.325], [9.55, 3.081, 18.154], [2.98, 7.337, 19.947], [7.428, 1.226, 17.982], [1.015, 8.394, 19.702], [9.407, 9.468, 17.61], [10.194, 3.196, 23.673], [8.354, 2.953, 13.456], [8.442, 1.902, 24.044], [5.55, 5.815, 16.331], [1.444, 0.532, 22.567], [1.022, 7.893, 17.045], [4.943, 7.154, 24.053], [3.194, 3.194, 23.67], [6.232, 9.085, 19.002], [4.945, 0.531, 22.567], [1.174, 0.658, 20.561], [1.519, 6.02, 20.517], [4.09, 8.894, 17.018], [3.192, 1.943, 22.084], [9.408, 1.312, 16.909], [5.042, 1.014, 20.116], [1.447, 4.342, 24.104], [3.194, -0.584, 22.281], [8.444, 5.788, 22.584], [1.443, 1.902, 24.038], [8.774, 8.391, 20.035], [9.443, 3.906, 15.023], [8.444, 9.598, 24.101], [10.194, 4.672, 22.292], [6.937, 7.488, 19.987], [10.193, 8.451, 23.68], [6.005, 0.11, 13.435], [7.057, 8.865, 13.428], [4.944, 1.9, 24.039], [10.186, 1.947, 22.086], [8.416, 4.619, 18.646], [4.944, 4.341, 24.103], [10.242, 6.831, 19.97], [10.185, 7.198, 22.098], [8.441, 7.155, 24.059], [2.96, 3.319, 14.784], [6.692, 1.945, 22.084], [2.176, 8.684, 14.882], [8.443, 0.535, 22.57], [10.24, 2.358, 20.003], [4.946, 5.783, 22.581], [6.695, 3.194, 23.672], [8.326, 5.92, 20.439], [5.01, 6.407, 20.236], [0.683, -0.033, 16.147], [6.207, 2.293, 16.461], [3.194, 8.45, 23.676], [6.696, 4.67, 22.289], [1.445, 9.597, 24.098], [10.176, 9.887, 19.65], [4.943, 9.597, 24.099], [1.441, 7.155, 24.051], [8.446, 4.343, 24.105], [6.963, 1.935, 19.782], [4.894, 5.079, 18.302], [6.694, 8.449, 23.679], [0.046, 0.998, 18.528], [1.444, 5.784, 22.581], [6.695, -0.583, 22.284], [3.191, 7.195, 22.096], [9.979, 5.797, 18.391], [4.922, 1.802, 12.703], [3.497, 9.231, 19.597], [4.255, 4.516, 15.043], [4.733, 10.056, 18.456], [4.414, 5.085, 13.103], [7.803, 0.704, 12.184], [8.267, 7.523, 13.793], [3.11, 6.1, 15.437], [6.572, 3.945, 12.466], [7.637, 7.468, 15.693], [0.894, 9.996, 13.952], [0.232, 2.656, 15.953], [8.174, 2.528, 15.935], [2.712, 1.529, 18.393], [6.368, 0.836, 15.116], [9.968, 8.653, 14.941], [2.245, 1.802, 16.156], [7.426, 6.034, 13.15], [4.378, 3.658, 16.9], [2.776, 7.699, 16.3], [6.504, 3.618, 18.498], [3.014, 2.31, 19.972], [8.171, 5.012, 16.463], [1.98, 0.866, 14.175], [5.92, 3.601, 14.732], [4.08, 3.771, 19.634]]}, "notes_on_the_results": {"known_limit": "Where our DFT code holds a lanthanide's 4f shell in the core, it uses pslibrary's PAW files with an added f projector. That projector was set by agreement with VASP, so a repeat in VASP isn't wholly independent. "}, "run_times": ["melt and quench of 2 cells with the learned potential PET-MAD, 64 runs (170 atoms): 2,602 to 6,623 s each on 4 vCPUs (AMD EPYC, Intel Xeon).", "r²SCAN relaxation in our DFT code, 128 runs (170 atoms): 112 to 731 s each on 16 vCPUs (AMD EPYC, Intel Xeon).", "HSE06 single point in our DFT code, 4 runs (170 atoms): 587 to 910 s each on 16 vCPUs (AMD EPYC, Intel Xeon)."]}